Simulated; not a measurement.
{"formula": "C11H18Cl3N2NbO2", "space_group": "P-1", "property": "relaxed structure and formation energy", "method": {"name": "r²SCAN+rVV10", "program": "dft", "known_error": "On molecular and organic crystals with hydrogen in our tests, none with a Hubbard U, it put 14 formation energies 0.1 eV per atom below their measured enthalpies, and made volumes 5% too small, on average. Its competing phases and elements may have used any of our builds. Put on one zero, their energies agreed within 0.13 meV per atom in nine of ten, but about one magnetic run in fifty ended in another state."}, "notes": ["The hull is built from a list of measured and predicted phases of these elements, in the same method. Most of those were relaxed by a learned potential and then loosely by DFT, which in a few left the potential's cell as it was.", "In our tests the cohesive energies of 22 transition metals missed by 0.4 eV per atom on average, and a compound carries its elements' errors in proportion.", "The formation energy leaves out zero-point energy, which matters with so much hydrogen.", "The cohesive energy is relative to free atoms, and not to free molecules.", "An organic compound can lie far above the hull and still keep, since its bonds change only over high barriers.", "The groups are judged by their atoms' distances, and leave out bonds to metals.", "A label such as N1 counts that element's sites, in the structure's order.", "Our list of phases has no other structure of this formula, so none was compared."], "caution": "Some of these results are doubtful; see the notes after them.", "values": {"formation_energy_eV_per_atom": -0.345, "energy_above_hull_meV_per_atom": 244, "cohesive_energy_eV_per_atom": 4.48, "band_gap_eV": 1.45, "gap_is_direct": false, "least_direct_gap_eV": 1.47, "density_g_per_cm3": 1.76, "volume_Å3_per_atom": 10.44, "magnetic_order": "none", "covalent_groups_of_non_metals_per_formula_unit": {"C7H8N2": 1, "C4H10O2": 1}, "dimensions_of_bonding": 0, "is_polar": false, "nearest_neighbours_Å": {"H–C": 1.08, "N–N": 1.31, "N–C": 1.4, "C–O": 1.44, "N–Nb": 1.78, "Nb–Cl": 2.39}, "neighbours": {"N1": "1 N at 1.31 Å and 2 C at 1.40 and 1.46 Å", "N2": "1 N at 1.31 Å and 1 Nb at 1.78 Å (N–N–Nb 171°)", "H1, H2, H3, H4, H5, H6, H7, H8, H9, H10, H11, H12, H13, H14, H15, H16, H17 and H18": "1 C at 1.08 to 1.09 Å", "Nb": "1 N at 1.78 Å, 2 O at 2.19 and 2.33 Å and 3 Cl (1 at 2.39, 1 at 2.40 and 1 at 2.43 Å) [NbNO₂Cl₃ octahedron, uneven bonds, angles 73 to 102°]", "C1, C4, C5, C6 and C7": "1 H at 1.08 to 1.09 Å and 2 C at 1.39 to 1.40 Å (C–C–C 119 to 121°)", "C2": "1 N at 1.40 Å and 2 C at 1.40 Å", "C3": "3 H at 1.09 Å and 1 N at 1.46 Å", "C8 and C9": "2 H at 1.09 Å (110° apart), 1 O at 1.44 to 1.45 Å and 1 C at 1.50 Å (O–C–C 107 to 108°)", "C10 and C11": "3 H at 1.09 Å and 1 O at 1.44 Å", "O1 and O2": "2 C at 1.44 to 1.45 Å (110 to 112° apart) and 1 Nb at 2.19 to 2.33 Å", "Cl1, Cl2 and Cl3": "1 Nb at 2.39 to 2.43 Å"}, "lowest_mixture_of_other_formulas": [{"formula": "CH4", "space_group": "I-43m", "share_of_atoms": 0.338, "formation_energy_eV_per_atom": -0.258, "structure_is_from": "the Materials Project"}, {"formula": "NH4Cl", "space_group": "P-43m", "share_of_atoms": 0.324, "formation_energy_eV_per_atom": -0.706, "structure_is_from": "the Materials Project"}, {"formula": "C", "share_of_atoms": 0.23}, {"formula": "Nb2O5", "space_group": "C2/c", "share_of_atoms": 0.063, "formation_energy_eV_per_atom": -2.932, "structure_is_from": "the Materials Project"}, {"formula": "NbOCl3", "space_group": "P-42_1m", "share_of_atoms": 0.045, "formation_energy_eV_per_atom": -1.979, "structure_is_from": "the Materials Project"}], "energy_above_that_mixture_meV_per_atom": 244}, "structure": {"cell": {"a": 7.463, "b": 10.378, "c": 11.17, "alpha": 65.11, "beta": 80.12, "gamma": 84.08}, "sites": [["N", "2i", 0.0749, 0.2308, 0.4193], ["N", "2i", 0.1612, 0.2159, 0.3129], ["H", "2i", 0.0355, 0.9444, 0.4094], ["H", "2i", 0.0647, 0.4711, 0.2004], ["H", "2i", 0.1232, 0.1533, 0.6178], ["H", "2i", 0.1278, 0.3157, 0.8166], ["H", "2i", 0.1617, 0.7392, 0.3864], ["H", "2i", 0.2012, 0.0423, 0.5329], ["H", "2i", 0.1803, 0.6917, 0.8568], ["H", "2i", 0.1791, 0.7899, 0.0288], ["H", "2i", 0.2494, 0.8721, 0.7846], ["H", "2i", 0.329, 0.637, 0.0524], ["H", "2i", 0.343, 0.3143, 0.6205], ["H", "2i", 0.3564, 0.5289, 0.4059], ["H", "2i", 0.3542, 0.6155, 0.7019], ["H", "2i", 0.3598, 0.8484, 0.1522], ["H", "2i", 0.3949, 0.8006, 0.6007], ["H", "2i", 0.406, 0.1172, 0.9104], ["H", "2i", 0.4179, 0.3244, 0.3619], ["H", "2i", 0.4787, 0.2964, 0.8356], ["Nb", "2i", 0.3072, 0.186, 0.1828], ["C", "2i", 0.0255, 0.5274, 0.7131], ["C", "2i", 0.0338, 0.6477, 0.5917], ["C", "2i", 0.0906, 0.1131, 0.5485], ["C", "2i", 0.1351, 0.4081, 0.722], ["C", "2i", 0.1528, 0.6467, 0.4805], ["C", "2i", 0.2554, 0.407, 0.6124], ["C", "2i", 0.2627, 0.5271, 0.4922], ["C", "2i", 0.2832, 0.7628, 0.8504], ["C", "2i", 0.3024, 0.7482, 0.9869], ["C", "2i", 0.4453, 0.702, 0.6752], ["C", "2i", 0.4839, 0.8143, 0.1048], ["O", "2i", 0.4546, 0.8297, 0.9752], ["O", "2i", 0.4575, 0.7215, 0.794], ["Cl", "2i", 0.1147, 0.0617, 0.1178], ["Cl", "2i", 0.2574, 0.4091, 0.0028], ["Cl", "2i", 0.4461, 0.9663, 0.3286]], "relaxed_in": "r²SCAN+rVV10", "before_relaxation": {"source": "a measured one from the Crystallography Open Database", "space_group": "P-1", "cell": {"a": 7.6, "b": 10.522, "c": 11.275, "alpha": 64.74, "beta": 79.53, "gamma": 83.34}, "sites": [["N", "2i", 0.0749, 0.2287, 0.4193], ["N", "2i", 0.1643, 0.2157, 0.3128], ["H", "2i", 0.0189, 0.9347, 0.4134], ["H", "2i", 0.0537, 0.4671, 0.2104], ["H", "2i", 0.1271, 0.1495, 0.6069], ["H", "2i", 0.1269, 0.3319, 0.8066], ["H", "2i", 0.1564, 0.7272, 0.3995], ["H", "2i", 0.1887, 0.0455, 0.5355], ["H", "2i", 0.1927, 0.7051, 0.8542], ["H", "2i", 0.1937, 0.7885, 0.0226], ["H", "2i", 0.2522, 0.865, 0.7923], ["H", "2i", 0.3229, 0.6509, 0.0434], ["H", "2i", 0.3263, 0.3285, 0.6227], ["H", "2i", 0.3386, 0.5261, 0.4205], ["H", "2i", 0.3627, 0.633, 0.697], ["H", "2i", 0.3728, 0.8479, 0.1437], ["H", "2i", 0.4111, 0.7933, 0.6063], ["H", "2i", 0.4181, 0.1283, 0.9084], ["H", "2i", 0.4326, 0.3267, 0.357], ["H", "2i", 0.491, 0.2839, 0.8426], ["Nb", "2i", 0.3104, 0.1875, 0.1831], ["C", "2i", 0.0253, 0.5317, 0.7144], ["C", "2i", 0.0334, 0.6496, 0.5929], ["C", "2i", 0.0945, 0.1127, 0.5476], ["C", "2i", 0.1335, 0.4124, 0.7244], ["C", "2i", 0.1507, 0.6476, 0.4823], ["C", "2i", 0.2517, 0.4097, 0.6151], ["C", "2i", 0.2586, 0.5275, 0.4953], ["C", "2i", 0.2861, 0.7664, 0.8485], ["C", "2i", 0.3041, 0.7513, 0.9843], ["C", "2i", 0.4494, 0.7045, 0.6752], ["C", "2i", 0.4819, 0.8151, 0.1018], ["O", "2i", 0.4553, 0.8293, 0.9727], ["O", "2i", 0.4596, 0.7253, 0.7923], ["Cl", "2i", 0.1182, 0.0705, 0.1181], ["Cl", "2i", 0.262, 0.4105, 0.0061], ["Cl", "2i", 0.4419, 0.9664, 0.327]]}}, "measured": ["Measured at 100 K: a = 7.600 Å, b = 10.522 Å, c = 11.275 Å, α = 64.74°, β = 79.53° and γ = 83.34° (Journal of the American Chemical Society, 2012; COD 4117892). The relaxed volume is 3.5% smaller. In the measured cell, the relaxed fractional coordinates put every atom but H within 0.11 Å of its measured place, and every H within 0.20 Å. A measured place of H is often rough, above all where it was found with X-rays, which hardly see H and put it too near the atom that it is bonded to."], "notes_on_the_results": {"notes": ["DFT reaches this structure both by itself and after a learned potential has taken the relaxation's first steps. No distortion of lower symmetry was looked for, except any that an order of spins or orbitals brings, so the crystal may be unstable against one.", "The strongest bonds, judged by their lengths, form separate NbC₁₁O₂N₂H₁₈Cl₃ groups, and the shortest contact between those is H–H at 2.36 Å. Between atoms other than H it is C–Cl at 3.34 Å.", "The formation energy is relative to N₂ molecules, H₂ molecules, bcc Nb, graphite, O₂ molecules and Cl₂ molecules.", "No moments survive from a start with parallel spins.", "The band gap is indirect, from the zone-boundary point k = (0, 0.5, 0.5) to the zone-boundary point k = (0.5, 0, 0). The least direct gap lies at the zone-boundary point k = (0, 0.5, 0.5). Here k is in the reciprocal axes of the conventional cell.", "In our tests on crystals of molecules, so narrow a gap in r²SCAN+rVV10 was typically 25 to 40% narrower than HSE06's."]}, "run_times": {"relaxation_and_ground_state": ["The learned potential PET-MAD, first guess at the structure, which DFT may not use (74 atoms): 40 s on 4 vCPUs (Intel Xeon).", "r²SCAN+rVV10 single point, 2 runs (74 atoms, 12 k-points, spin-polarised): 20 to 39 s each on 16 vCPUs (Intel Xeon).", "r²SCAN+rVV10 relaxation, 4 runs (74 atoms): from 29 s (60 k-points, 2 steps) to 81 s (12 k-points, 14 steps) on 16 vCPUs, summing to 3.5 min.", "r²SCAN+rVV10 single point with band energies, 2 runs (74 atoms, 12 k-points): 13 s (bands at 31 k-points) and 71 s (bands at 84 k-points) on 16 vCPUs.", "Together these used 97 vCPU-minutes."]}}